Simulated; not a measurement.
{"formula": "OsP2", "space_group": "Pnnm", "property": "lattice thermal conductivity", "of": {"temperature_K": 300}, "method": {"name": "the phonons' Boltzmann equation with three-phonon, four-phonon and isotope scattering, and wave-like tunnelling between branches, on forces from r²SCAN", "program": "The DFT code, phono3py 4.13 and FourPhonon 1.3, with our own scripts for the force constants", "known_error": "In our test of r²SCAN near 300 K on 44 crystals that are bonded in three dimensions, it lay typically 13% above single crystals' measured values and 50% above polycrystals', and one in ten was off by a factor of 2."}, "notes": ["The conductivity is a mean over directions, for the perfect lattice as it is at 0 K, whether or not that survives to this temperature.", "The force constants were fitted to the forces in 156 randomly displaced supercells, with Born charges found by perturbation theory with r²SCAN.", "The strongest bonds set the cubic forces' share, which says little of a loosely held atom.", "The carriers' medians are weighted by the heat that each mode carries, and that of the free path needn't be the product of the other two. These medians follow whichever modes still carry the heat, so more scattering can raise them.", "Branches are counted from the lowest at each wavevector.", "The phonons' mesh has 2,079 wavevectors, and a listed mode's share of the heat is that of all its equivalent wavevectors together. The modes nearest Γ also stand for the longer waves that the mesh misses, so their shares, and those of the lowest frequencies, depend on the mesh.", "The grains' walls are taken to scatter every phonon. The values by axis within one grain include tunnelling.", "Wavevectors q are in the reciprocal axes of the conventional cell.", "The values leave out spin–orbit coupling."], "structure": {"cell": {"a": 5.101, "b": 5.909, "c": 2.943}, "sites": [["Os", "2a", 0, 0, 0], ["P", "4g", 0.1633, 0.3729, 0]], "relaxed_in": "r²SCAN", "starting_structure": "a measured one from the Crystallography Open Database"}, "values": {"conductivity_W_per_m_K": 39, "conductivity_by_axis_W_per_m_K": {"a": 39, "b": 40, "c": 38}, "isotopically_pure_conductivity_W_per_m_K": 40, "conductivity_in_100_nm_grains_W_per_m_K": 17, "conductivity_by_axis_within_one_100_nm_grain_W_per_m_K": {"a": 15, "b": 16, "c": 18}, "frequency_below_which_heat_is_carried_in_100_nm_grains_cm-1": {"50%": 124, "90%": 326}, "percent_of_heat_by_the_lowest_three_branches_in_100_nm_grains": 66, "lattice_thermal_diffusivity_mm2_per_s": 17, "isochoric_heat_capacity_MJ_per_m3_K": 2.32, "heat_carriers": {"median_free_path_nm": 170, "median_speed_km_per_s": 3.7, "median_lifetime_ps": 42, "percent_of_heat_capacity_that_carries_half_the_heat": 1.3}, "frequency_below_which_heat_is_carried_cm-1": {"50%": 86, "90%": 180}, "percent_of_heat_by_frequency_cm-1": {"0 to 50": 23, "50 to 100": 38, "100 to 150": 23, "150 to 200": 9, "200 to 250": 1, "250 to 300": 2, "300 to 350": 3, "over 350": 3}, "percent_of_heat_by_branch": {"1": 34, "2": 24, "3": 26, "4": 4, "5": 4, "6": 1, "7 to 18": 7}, "modes_that_carry_the_most_heat": [{"branch": 3, "at": "q = (0, 1/9, 1/21)", "equivalent_wavevectors": 4, "frequency_cm-1": 54, "speed_km_per_s": 6.6, "lifetime_ps": 150, "percent_of_heat": 2.5}, {"branch": 1, "at": "q = (0, 0, 1/21)", "equivalent_wavevectors": 2, "frequency_cm-1": 19, "speed_km_per_s": 3.4, "lifetime_ps": 1100, "percent_of_heat": 2.4}, {"branch": 3, "at": "q = (1/11, 0, 0)", "equivalent_wavevectors": 2, "frequency_cm-1": 41, "speed_km_per_s": 6.7, "lifetime_ps": 230, "percent_of_heat": 2.2}, {"branch": 1, "at": "q = (0, 1/9, 0)", "equivalent_wavevectors": 2, "frequency_cm-1": 22, "speed_km_per_s": 3.6, "lifetime_ps": 590, "percent_of_heat": 1.8}, {"branch": 1, "at": "q = (1/11, 1/9, 1/21)", "equivalent_wavevectors": 8, "frequency_cm-1": 39, "speed_km_per_s": 3.8, "lifetime_ps": 170, "percent_of_heat": 1.6}, {"branch": 3, "at": "q = (0, 1/9, 0)", "equivalent_wavevectors": 2, "frequency_cm-1": 48, "speed_km_per_s": 7.3, "lifetime_ps": 130, "percent_of_heat": 1.6}, {"branch": 3, "at": "q = (1/11, 1/9, 1/21)", "equivalent_wavevectors": 8, "frequency_cm-1": 70, "speed_km_per_s": 6.5, "lifetime_ps": 52, "percent_of_heat": 1.5}, {"branch": 2, "at": "q = (1/11, 1/9, 0)", "equivalent_wavevectors": 4, "frequency_cm-1": 38, "speed_km_per_s": 4.3, "lifetime_ps": 190, "percent_of_heat": 1.3}], "heat_capacity_weighted_anharmonic_linewidth_percent_of_frequency": 0.51, "cubic_forces_at_classical_thermal_displacements_percent_of_harmonic": 10, "four_phonon_percent_of_heat_carrying_phonons_scattering": 1, "tunnelling_percent_of_conductivity": 0}, "ground_state": {"method": "r²SCAN", "program": "dft", "energy_above_hull_meV_per_atom": 0, "magnetic_order": "none"}, "notes_on_the_results": {"notes": ["The conductivity would be 1% higher without four-phonon scattering, and 2% lower in the relaxation-time approximation.", "Our own correction for the longest sound waves, which phono3py's mesh samples poorly, gives 11% of the conductivity.", "By the fitted force constants, the lowest optical mode at Γ is 156 cm⁻¹, moving the atoms mostly along c, with 100% of its kinetic energy on Os; and the lowest mode of the waves that double the cell, at q = (0, 1/2, 0), is 100 cm⁻¹, moving the atoms mostly along c, with 81% of its kinetic energy on Os and 19% on P. A mode can be low because its atoms are heavy, so these shares needn't show which atom is held most loosely.", "A separate calculation of its harmonic spectrum, by frozen waves, found no imaginary mode at its own wavevectors.", "The remaining notes are on the crystal's structure and ground state.", "At its size, the gap in r²SCAN is typically 20 to 40% too narrow, by our tests, and can be under half the real one."]}, "run_times": {"this_property": ["Drawing of randomly displaced supercells: 1 s on 4 vCPUs (Intel Xeon).", "r²SCAN single point, 8 runs (30 atoms): from 8 s (24 k-points) to 12 s (40 k-points) on 16 vCPUs (AMD EPYC), summing to 75 s.", "r²SCAN single point, 152 runs: from 7 s (18 atoms, 24 k-points) to 27 s (30 atoms, 18 k-points) on 4 vCPUs (AMD EPYC), summing to 34 min.", "r²SCAN DFPT permittivity and Born charges with their ground state (6 atoms, 270 k-points, further k-points of its own for the field's response): 14 s on 16 vCPUs (Intel Xeon).", "phono3py and FourPhonon, phonon Boltzmann transport with three-phonon scattering and randomly sampled four-phonon processes, after a fit of force constants to given forces (6 atoms, 2,079 three-phonon q-points): 5.0 min on 16 vCPUs (AMD EPYC).", "Together these used 4.0 vCPU-hours."]}}